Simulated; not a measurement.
{"material": "amorphous In₄₂Ga₃₂Sn₂₆ oxide", "family": "amorphous oxide semiconductors", "design": {"base": "In", "second": "Sn", "second_percent": 26, "third": "Ga", "third_percent": 32, "fourth": null, "fourth_percent": 0}, "nominal_atomic_percent": {"Ga": 12.17, "In": 15.97, "O": 61.98, "Sn": 9.89}, "method": "The learned potential PET-MAD-S 1.6 cooled 6 melts of about 100 atoms (starting temperature 3200 to 4200 K) at 71 to 93 K/ps, with its pressure corrected to DFT's, to 45% of their starting temperature, and then to 300 K in a few ps. r²SCAN+rVV10 then relaxed each glass's atoms and volume at 0 K. Springs kept the hot anions from pairing. So fast a quench leaves more disorder than a real glass has, and the composition may really crystallise or unmix. VASP then calculated the cells in r²SCAN+rVV10 at one k-point, without spin. A cell counts as relaxed if no force is over 0.15 eV/Å. A learned potential proposes how the ions follow a strain or a field, and directions in which it slides are pinned. That can leave one cell's modulus a fifth too high. The moduli are Voigt's averages, an upper bound. Neighbours are counted within 1.32 times the cation's usual distance to its three nearest anions, and their means are over the cations. The mean bond length averages each kind of bond's median. The formation energy is from the elements' crystals and molecules, whose runs had their own cutoff and k-meshes, with no correction. The electrons' responses are plain r²SCAN's. ε∞ is from our DFT code, by perturbation theory on a 3×3×3 mesh, with the cells as VASP had relaxed them. The ions' part of κ is VASP's, with Born charges from a finite field at one k-point. The spectrum is VASP's, of independent electrons on a 3×3×3 mesh, with the empty bands raised by HSE06's shift. Tauc's line is fitted where α is 30,000 to 200,000 per cm, and no gap is given where it ends well below the cells' lowest transitions. The index is at 633 nm, from our DFT code's ε∞, with that spectrum's dispersion.", "check_against_measurements": {"summary": "Against measurements on dense films and bulk glasses of oxides and oxynitrides, this method's mean error, and its root-mean-square error in a change, were: density 1% low and 5% (45 cases); Young's modulus 18% low and 21% (29 cases); index 1% high and 3% (34 cases); dielectric constant κ 3% low and 37% (76 cases); Tauc gap 13% low and 23% (31 cases, and 1 with no value). Over amorphous materials of all sorts, they were 1% high and 2% for 50 bond lengths, and 1% high and 13% for 53 coordination numbers. No formation energy or thermal conductivity was compared. Those cases had ε∞ from VASP's finite field at one k-point, so the index and κ with our DFT code's ε∞ haven't been compared with measurements.", "properties": {"density": {"bar": "met", "least_change_taken_as_resolved": "12%"}, "Young's modulus": {"bar": "missed, with an error in a change of 21% (23% among films), against a bar of 11% and 64% for predicting no change", "least_change_taken_as_resolved": "26%"}, "refractive index": {"bar": "missed, with an error in a change of 4.1% among films, against a bar of 3.5% and 19% for predicting no change", "least_change_taken_as_resolved": "7%"}, "dielectric constant κ": {"bar": "missed, with an error in a change of 37% (45% among films), against a bar of 15% and 90% for predicting no change", "least_change_taken_as_resolved": "57%"}, "mean bond length": {"bar": "missed, with an error in a change of 2.7% among films, against a bar of 2% and 22% for predicting no change", "least_change_taken_as_resolved": "4%"}, "mean coordination number": {"bar": "missed, with an error in a change of 13% (15% among films), against a bar of 10% and 69% for predicting no change", "least_change_taken_as_resolved": "17%"}}}, "density_g_per_cm3": {"mean": 6.398, "standard_error": 0.046, "cells": 6}, "youngs_modulus_gpa": {"mean": 116.32, "standard_error": 5.572, "cells": 6}, "refractive_index": {"mean": 2.102, "standard_error": 0.007, "cells": 4}, "static_dielectric_constant": {"mean": 15.213, "standard_error": 0.609, "cells": 4}, "mean_coordination": {"mean": 5.357, "standard_error": 0.039, "cells": 6}, "mean_bond_length_angstrom": {"mean": 2.057, "standard_error": 0.004, "cells": 6}, "formation_energy_ev_per_atom": {"mean": -1.841, "standard_error": 0.008, "cells": 6}, "reuss_lower_bound_on_youngs_modulus_gpa": 105.537, "neighbours": {"Ga": {"O": {"number": 4.644, "median_distance_angstrom": 1.903}}, "In": {"O": {"number": 5.716, "median_distance_angstrom": 2.152}}, "O": {"Ga": {"number": 0.916, "median_distance_angstrom": 1.903}, "In": {"number": 1.468, "median_distance_angstrom": 2.152}, "Sn": {"number": 0.903, "median_distance_angstrom": 2.057}}, "Sn": {"O": {"number": 5.661, "median_distance_angstrom": 2.057}}}, "notes_on_the_results": {"remarks": ["HSE06's highest filled and lowest empty levels at Γ, which may be a defect's, lie 2.25, 2.30, 2.32, 2.66 eV apart in the cells. It puts the six levels on each side of the gap 1.12 eV further apart, on average, than r²SCAN does.", "No Tauc gap is given, since the fitted line ends below the cells' lowest transitions.", "The cells' own indices are 2.112, 2.113, 2.084, 2.099, and those cells' mean density is 6.353 g/cm³."]}, "run_times": ["r²SCAN response to a field in our DFT code, 4 runs (100 atoms): 27 to 42 s each on one H100."]}